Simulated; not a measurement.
{"formula": "MgS", "space_group": "Fm-3m", "property": "point defect", "of": {"defect": "interstitial Mg"}, "method": {"name": "r²SCAN supercell at one k-point, searched from several starting structures in PBEsol, corrected for its size, and set against HSE06's band edges", "program": "VASP 6.6.1, with our DFT code for the band edges and the permittivity, and pydefect 0.10.1 for the correction", "known_error": "This sort of defect wasn't checked systematically, but donors' levels deeper than 0.1 eV were 0.4 eV from measured ones on average, and anion vacancies' 0.6 eV; formation energies were 0.5 eV off for Schottky and Frenkel pairs, nearly all in halides, and a like calculation of neutral oxygen vacancies was 0.8 eV off."}, "notes": ["Charges from +2 to 0 were calculated, in a supercell of 54 atoms whose images lie 11.0 Å apart. There, at one mean-value k-point, away from Γ, VASP relaxed three defect structures with PBEsol, and then, with r²SCAN, the best at each charge that the defect held. A relaxation stops, often at its first step in the second functional, once it is predicted to gain under 4 meV more in the first or 8 meV in the second, and that gain is counted. One that runs out of steps may have up to 50 meV left. The size correction (after Kumagai and Oba) uses a static permittivity of 14.5.", "Aligned by the mean electrostatic potential, HSE06's valence-band top lies 0.43 eV below r²SCAN's, and its conduction-band bottom 0.06 eV below r²SCAN's, whose gap is 3.43 eV with the supercell's settings. Unless it is said below, a deep level stays put while those edges move, so its depth changes by that edge's shift.", "The remaining notes are on the crystal's structure and ground state.", "The gap in r²SCAN is typically 20 to 30% too narrow, by our tests."], "caution": "Some of these results are doubtful; see the notes after them.", "values": {"host_band_gap_eV": 3.81, "stable_charges": [2, 1], "further_charges_may_be_stable": true, "transition_levels": [{"charges": "+2/+1", "above_valence_band_eV": null, "below_conduction_band_eV": null}], "formation_energy_with_fermi_level_at_valence_band_top_eV": {"+2": -1.75, "+1": null}, "formation_energy_with_fermi_level_in_mid_gap_eV": 2.05, "growth_for_these_energies": {"favours_the_defect": "most", "chemical_potentials_from_elements_at_0_K_eV": {"Mg": 0.0}, "in_equilibrium_with": ["elemental Mg"]}, "opposite_growth": {"chemical_potentials_from_elements_at_0_K_eV": {"Mg": -3.35}, "in_equilibrium_with": ["elemental S"], "adds_to_formation_energy_eV": 3.35}, "unpaired_electrons": {"+2": 0, "+1": 1}}, "structure": {"cell": {"a": 5.204}, "sites": [["Mg", "4a", 0, 0, 0], ["S", "4b", 0.5, 0.5, 0.5]], "relaxed_in": "r²SCAN", "starting_structure": "a measured one from the Crystallography Open Database"}, "ground_state": {"method": "r²SCAN", "program": "our DFT code", "energy_above_hull_meV_per_atom": 0, "magnetic_order": "none"}, "notes_on_the_results": {"notes": ["It isn't known whether the defect can turn negative.", "At a charge of +2, it has 4 S at 2.29 Å and 4 Mg at 2.71 Å. At a charge of +1 the defect has the localised electron. It is shared by two Mg, which close from 2.72 to 2.51 Å and hold 27% and 19% of its orbital.", "The following capture's numbers are only for information, and aren't settled, since the energy of one of its two charges isn't. At a charge of +1 the defect can capture a hole from the valence-band top, which frees 3.08 eV. The atoms then move, by 5.2 amu^½ Å in mass-weighted distance, and give 1.41 eV to phonons, so the emission peaks at 1.67 eV. Of that relaxation, 0.28 eV is the correction for the cell's size, mostly for the ions' polarisation beyond it. The motion and its forces are only those within the cell. By the forces that set off that motion, the phonons' mean energy is 36 meV, and so the Huang–Rhys factor is 39. That makes the band 0.53 eV wide at half its height in the cold, and 0.68 eV at 300 K. The two states' parabolas cross 0.49 eV up, which is the classical barrier to capture without light. Any error in HSE06's gap passes into these energies.", "These further numbers aren't settled. A state at a charge of 0 isn't counted, since this method can't put a further, loosely held electron on the same footing as the trapped first one. If it is counted, then by r²SCAN's own states, at +2, +1 and 0, without the trapped one, (+1/0) lies 0.51 eV inside the conduction band. A carrier in a wide orbital is counted from its band edge there, and moves with it from r²SCAN to HSE06. The energy of so spread an electron depends on the cell. At its one k-point, the perfect crystal's lowest empty level lies 0.68 eV above the conduction-band bottom.", "At a charge of +1 the electron is loosely trapped. In our tests such ones came out up to 1.1 eV deeper than in HSE06, so that charge's energy and levels aren't settled. Whether a charge more negative than +1 is stable isn't known, since that turns on an energy that this method can't give.", "These numbers aren't settled, and are only for information. With the Fermi level at the valence-band top, the formation energy came out at 1.32 eV at a charge of +1 and 5.10 eV or less at 0. A bound isn't a run's energy, but that of the next charge with a weakly bound carrier added. A localised carrier's energy is from an orbital of the distorted cell without it, and moves with its band edge from r²SCAN to HSE06. Counted from the valence-band top, the runs put the level (+2/+1) at 3.08 eV.", "With the Fermi level less than 0.88 eV above the valence-band top its energy is below zero, so it would form until it had pushed the Fermi level back.", "Only the nearest neighbours are listed, so longer bonds may be left out. HSE06 often makes so wide a gap too narrow, by a few tenths of an eV or, in the widest, by over 2 eV, so levels may lie further from one edge or both than is given, and one just inside the true gap may be missed. The edges' error also passes into the formation energies of charged states, and of those with a shallow or localised carrier.", "The remaining notes are on the crystal's structure and ground state.", "Learned potentials relaxed some other structures of this formula and put them higher, and DFT didn't calculate them, so one may still be lower."]}, "run_times": {"this_property": ["Our DFT code, r²SCAN single point (2 atoms, 6×6×6 k-mesh): 3 s on 4 vCPUs (Intel Xeon).", "Our DFT code, HSE06 single point with band energies (2 atoms, 5×5×5 k-mesh, bands at 3 k-points): 2 s on 16 vCPUs (AMD EPYC 9R45).", "Our DFT code, r²SCAN single point with band energies (2 atoms, 8×8×8 k-mesh, bands at 4 k-points): 6 s on 4 vCPUs (Intel Xeon).", "Our DFT code, r²SCAN DFPT Γ-point phonons, permittivity and Born charges with their ground state (2 atoms, 6×6×6 k-mesh, 6×6×6 k-mesh for the density and further k-points of its own for the field's response): 13 s on 4 vCPUs (Intel Xeon).", "pydefect, finite-size charge corrections, 7 runs: 2 to 3 s each on 4 vCPUs, summing to 17 s.", "Its runs, timed or not, include those on the perfect crystal, and any on an element, but not those behind its hull of competing phases."]}}